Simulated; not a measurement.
{"formula": "CaBiO2Cl", "space_group": "P2_1/m", "property": "large polarons", "method": {"name": "r²SCAN, by Fröhlich's model and Feynman's solution of it, from the band masses, the Born charges and the vibrations at Γ", "program": "dft", "known_error": "In our tests on six simple semiconductors and halides, the electrons' coupling lay within 20% of the value that follows from measurements in five (listed by Devreese, arXiv:cond-mat/0004497) and was half of it in CuCl (whose measured phonon we took from memory), and holes, edges of d or f bands and compounds of Pb, Bi or Po weren't tested."}, "notes": ["Spin–orbit coupling is left out. Where an edge is made of the levels of Bi, other than s levels, it can change that carrier's mass severalfold, and the other values change with the mass.", "Masses are in electron masses, at the polar phonons' energy from each band edge, and α is the Fröhlich coupling. The model leaves out short-range forces, which can trap a carrier whatever its α.", "Here k is in the reciprocal vectors of the cell that is given.", "The remaining notes are on the crystal's structure and ground state.", "With spin–orbit coupling a gap in r²SCAN is usually too narrow, so it needn't be nearer the real one than the gap without."], "structure": {"cell": {"a": 6.432, "b": 4.106, "c": 7.758, "beta": 104.89}, "sites": [["Ca", "2e", 0.1727, 0.25, 0.4219], ["Bi", "2e", 0.1769, 0.25, 0.9076], ["O", "2e", 0.9725, 0.25, 0.098], ["O", "2e", 0.9906, 0.25, 0.6454], ["Cl", "2e", 0.5593, 0.25, 0.3187]], "relaxed_in": "r²SCAN", "starting_structure": "a calculated one from the Materials Project"}, "values": {"electron_frohlich_coupling": 3.3, "electron_polaron_binding_meV": 150, "electron_polaron_mass_m_e": 2.1, "hole_frohlich_coupling": 4.32, "hole_polaron_binding_meV": 200, "hole_polaron_mass_m_e": 5.4, "mean_longitudinal_polar_phonon_meV": 43}, "ground_state": {"method": "r²SCAN", "program": "dft", "energy_above_hull_meV_per_atom": 0, "magnetic_order": "none"}, "notes_on_the_results": {"notes": ["ε∞ is 3.78 and ε₀ is 12.8, and 1/ε∞ − 1/ε₀, as a mean over directions, is 0.182. The longitudinal polar modes that screen most lie between 14 and 74 meV. One mean stands for them only roughly.", "Electrons, at a point near k = (0.5, 0.37, −0.5): the conductivity mass is 0.89, and α uses ⟨√m⟩² = 0.96. Summed over the polar modes, α is 3.30, and with a mean phonon of 43 meV the length √(ħ/2mω) is 9.5 Å. The polaron is bound by 150 meV, and its mass is 2.1. With the band's anisotropy, the coupling adds to the polaron's mass, to first order, as α = 3.85 would in a round band. By direction and band, the masses run from about 0.53 to 3.2 or more, so one mass stands for them only roughly.", "Holes, at a point near k = (0.16, 0, 0.26): the conductivity mass is 1.8, and α uses ⟨√m⟩² = 1.6. Summed over the polar modes, α is 4.32, and with a mean phonon of 43 meV the length √(ħ/2mω) is 7.3 Å. The polaron is bound by 200 meV, and its mass is 5.4.", "Each band within 0.12 eV of an edge is calculated out to 0.4 Å⁻¹ from it, and interpolated smoothly between the calculated directions. The conductivity mass is from the carriers' mean squared speed in those bands, by Boltzmann's weights. Their kT is set to two fifths of the phonons' energy, so that a parabolic band's current would be carried at that energy.", "For the coupling and the range of masses, a band is taken as a parabola in each direction, which understates α and the polaron's mass where it flattens further out. Where it doesn't reach the phonons' energy, the parabola is fitted where it comes nearest to that, and is rough. In the coupling, a split-off band counts by its Boltzmann factor at 300 K, or is left out if it's over 0.04 eV away and flat in some direction. A polaron's mass is the conductivity mass times the factor that Feynman's whole solution gives for the ellipsoid that best fits its band.", "The remaining notes are on the crystal's structure and ground state.", "Without spin–orbit coupling, a wide gap in r²SCAN of an oxide of Bi is typically within about 10% of the measured edge of absorption."]}, "run_times": {"this_property": ["r²SCAN DFPT Γ-point phonons, permittivity and Born charges with their ground state (10 atoms, 50 k-points, further k-points of its own for the field's response): 23 s on 16 vCPUs (AMD EPYC).", "r²SCAN single point with band energies, 2 runs (10 atoms, 50 k-points): 11 s (bands at 196 k-points) and 17 s (bands at 393 k-points) on 16 vCPUs (AMD EPYC).", "r²SCAN single point with band energies (10 atoms, 50 k-points, bands at 1 k-point): 9 s on 4 vCPUs (AMD EPYC).", "Together these used 14 vCPU-minutes."]}}